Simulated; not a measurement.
{"formula": "HgBiSb", "space_group": "C2/m", "property": "plasma frequency and Fermi velocity", "method": {"name": "r²SCAN+rVV10", "program": "The DFT code and BoltzTraP2 26.3.1", "known_error": "In our tests on 28 metals, its plasma frequencies missed the measured ones by 13% in the median and were mostly too high, most of all in the magnets Fe and FeSn, at 1.7 and 2.6 times the measured."}, "notes": ["The sums over the Fermi surface are at 300 K, without spin–orbit coupling. The plasma frequency is Drude's, unscreened. All electrons are taken to have one mean free path λ, which isn't calculated. Correlations that make electrons heavier are left out."], "caution": "Some of these results are doubtful; see the notes after them.", "structure": {"cell": {"a": 6.333, "b": 6.272, "c": 9.143, "beta": 91.08}, "sites": [["Hg", "4i", 0.2505, 0, 0.0137], ["Bi", "4i", 0.2221, 0, 0.6798], ["Sb", "4i", 0.2519, 0, 0.3338]], "relaxed_in": "r²SCAN+rVV10", "starting_structure": "a calculated one from the Alexandria database"}, "values": {"plasma_frequency_eV": 4.72, "rms_fermi_velocity_1e5_m_per_s": 9.96, "resistivity_times_mean_free_path_1e-16_ohm_m2": 24.6, "lowest_plasma_frequency_eV": 3.07, "highest_plasma_frequency_eV": 6.77, "resistivity_times_mean_free_path_along_best_axis_1e-16_ohm_m2": 13.9, "resistivity_times_mean_free_path_along_worst_axis_1e-16_ohm_m2": 44.2}, "ground_state": {"method": "r²SCAN+rVV10", "program": "dft", "energy_above_hull_meV_per_atom": 61, "magnetic_order": "none"}, "notes_on_the_results": {"notes": ["The plasma frequency is 6.77 eV along c, 3.39 along b and 3.07 along a, with a root mean square of 4.72.", "The resistivity times λ is 13.9 × 10⁻¹⁶ Ω m² along c, 36.4 along b and 44.2 along a, with a harmonic mean of 24.6.", "These figures aren't quite converged: between the two densest k-meshes that were used, the lowest, the middle and the highest plasma frequency differ by 0.02, 0.10 and 0.26 eV, and their root mean square by 3%.", "A check of the slopes at some points suggests that the interpolation makes the plasma frequency about 4% too low.", "The remaining notes are on the crystal's structure and ground state.", "Spin–orbit coupling takes the ground state's density of states at the Fermi level from 0.22 to 0.29 per eV per atom."]}, "run_times": {"this_property": ["r²SCAN+rVV10 single point with band energies, 22 runs (6 atoms, 300 k-points): from 11 s (bands at 121 k-points) to 32 s (bands at 1,765 k-points) on 16 vCPUs (AMD EPYC), summing to 8.2 min.", "BoltzTraP2, band interpolation and Boltzmann transport, 4 runs (6 atoms): from 10 s (5 bands, 848 irreducible k-points) to 34 s (5 bands, 2,321 irreducible k-points) on 4 vCPUs (AMD EPYC), summing to 70 s.", "BoltzTraP2, band interpolation and Boltzmann transport, 2 runs (6 atoms, 6 bands): 3.4 min (6,784 irreducible k-points) and 10 min (14,122 irreducible k-points) on 32 vCPUs (Intel Xeon).", "Together these used 9.4 vCPU-hours."]}}